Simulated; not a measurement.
{"formula": "SrCu2(SeO3)2Cl2", "space_group": "P2_1", "property": "band gap and magnetic moments under pressure", "method": {"name": "r²SCAN, from cells of slightly less and more volume with the shape and atoms relaxed, at 0 K", "program": "dft", "known_error": "In our tests of r²SCAN on nine mostly stiff crystals without moments, the gap's dE/d ln V was on average 1.0 eV from the measured one and its dE/dP 7 meV per GPa, though a soft crystal's error per GPa can be many times that, and those tests say nothing of a magnet's slopes."}, "notes": ["The remaining notes are on the crystal's structure and ground state.", "r²SCAN can choose the wrong magnetic order, or give one to a crystal that really has none."], "caution": "Some of these results are doubtful; see the notes after them.", "structure": {"cell": {"a": 7.178, "b": 7.224, "c": 8.074, "beta": 96.11}, "sites": [["Sr", "2a", 0.1266, 0, 0.0692], ["Cu", "2a", 0.3023, 0.9887, 0.5892], ["Cu", "2a", 0.3628, 0.5075, 0.0958], ["Se", "2a", 0.128, 0.6529, 0.3827], ["Se", "2a", 0.354, 0.3584, 0.7865], ["Cl", "2a", 0.1197, 0.7512, 0.7826], ["Cl", "2a", 0.4463, 0.2877, 0.376], ["O", "2a", 0.1068, 0.1744, 0.6156], ["O", "2a", 0.1439, 0.6247, 0.1709], ["O", "2a", 0.1874, 0.8836, 0.3846], ["O", "2a", 0.2079, 0.336, 0.945], ["O", "2a", 0.4389, 0.1347, 0.7675], ["O", "2a", 0.4695, 0.9406, 0.0725]], "relaxed_in": "r²SCAN", "starting_structure": "a calculated one from the Materials Project"}, "values": {"gap_slope_with_pressure_meV_per_GPa": -4.9, "gap_slope_with_log_volume_eV": 0.23, "least_direct_gap_slope_with_log_volume_eV": -1.34, "log_moment_slope_with_log_volume": 0.07, "hydrostatic_bulk_modulus_GPa": 45.8}, "ground_state": {"method": "r²SCAN", "program": "dft", "energy_above_hull_meV_per_atom": 0, "band_gap_eV": 1.36, "magnetic_order": "ferrimagnetic"}, "notes_on_the_results": {"notes": ["With 2% less and more volume (steps of 0.02 in ln V), and the shape and atoms relaxed, in the same magnetic order, the pressure changes by +0.97 and −0.86 GPa, which is a bulk modulus of 45.8 GPa. Each 1% of volume changes a by 0.28%, b by 0.50% and c by 0.23%, and the angles too.", "The r²SCAN gap changes by −4 meV when squeezed and by +5 meV when stretched, so dE/d ln V is 0.23 eV and dE/dP is −4.9 meV per GPa.", "The least direct gap changes by +27 meV when squeezed and by −27 meV when stretched, so its dE/d ln V is −1.34 eV and its dE/dP is 29.2 meV per GPa.", "The integral of the spin density's size, which is 0.16 μB per atom, changes by −0.16% when squeezed and by +0.13% when stretched, so d ln m/d ln V is 0.07.", "A slope of under 1 eV in the volume is within the method's error, so even its sign is unsure.", "The remaining notes are on the crystal's structure and ground state.", "Its opposed Cu moments are equal, as in an antiferromagnet, and it counts as ferrimagnetic only because no symmetry relates their sites.", "Without a U, the gap in r²SCAN of a compound with moments on an open d shell can be several times too narrow."]}, "run_times": {"this_property": ["r²SCAN relaxation in a fixed cell, 7 runs (26 atoms, 96 k-points, spin-polarised): from 63 s (2 steps) to 2.7 min (7 steps) on 16 vCPUs (AMD EPYC), summing to 14 min.", "r²SCAN single point with band energies, 3 runs (26 atoms, 96 k-points, spin-polarised): from 55 s to 63 s (both of those: bands at 39 k-points) on 16 vCPUs (AMD EPYC), summing to 3.0 min.", "Together these used 4.5 vCPU-hours."]}}